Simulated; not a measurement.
{"formula": "GdCo3Ga2", "space_group": "P6/mmm", "property": "magnetic moments under pressure", "method": {"name": "r²SCAN, from cells of slightly less and more volume with the shape and atoms relaxed, at 0 K", "program": "dft", "known_error": "In our tests of r²SCAN on three strongly magnetic metals, the net moment's fall with pressure was within 12% of the measured one in two of them, but three times too small in YFe₂, and in 29 crystals whose d ln m/d ln V was 1 or more, another meta-GGA found no magnetic order in half, and typically differed by a factor of two in the rest."}, "notes": ["The remaining notes are on the crystal's structure and ground state.", "r²SCAN puts the magnetic metals Cr, Fe and Co too low in energy beside many of their compounds, so one that has been made can seem unstable, most of all where that element is among its competing phases.", "A non-collinear magnetic order, of which none was calculated, may be lower.", "r²SCAN can give a metal moments that are too large, or that the real one lacks, and can choose the wrong order."], "caution": "The crystal's structure or ground state is in some doubt; see the notes after the results.", "values": {"log_moment_slope_with_log_volume": 0.94, "hydrostatic_bulk_modulus_GPa": 117}, "structure": {"cell": {"a": 8.815, "c": 4}, "sites": [["Gd", "1a", 0, 0, 0], ["Gd", "2d", "1/3", "2/3", 0.5], ["Co", "3f", 0.5, 0, 0], ["Co", "6l", 0.1849, 0.3698, 0], ["Ga", "6k", 0.3077, 0, 0.5]], "relaxed_in": "r²SCAN", "starting_structure": "a calculated one from the Open Quantum Materials Database"}, "ground_state": {"method": "r²SCAN", "program": "dft", "energy_above_hull_meV_per_atom": 81, "magnetic_order": "ferrimagnetic", "kind_of_order_is_decided_in_this_method": false}, "notes_on_the_results": {"notes": ["With 2% less and more volume (steps of 0.02 in ln V), and the shape and atoms relaxed, in the same magnetic order, the pressure changes by +2.47 and −2.23 GPa, which is a bulk modulus of 117 GPa. Each 1% of volume changes a by 0.30% and c by 0.40%.", "The integral of the spin density's size, which is 2.05 μB per atom, changes by −1.88% when squeezed and by +1.90% when stretched, so d ln m/d ln V is 0.94. The net moment changes by +0.158 and −0.162 μB per formula unit.", "The remaining notes are on the crystal's structure and ground state.", "Another structure of this formula, one built by analogy with a form of TbCo₃Ga₂, in space group P-62m, lies 17 meV per atom below the crystal.", "The magnetic order is undecided, since the lowest states are too close to rank with confidence."]}, "run_times": {"this_property": ["r²SCAN relaxation in a fixed cell, 7 runs (18 atoms, 468 k-points, spin-polarised): from 17 s (1 step) to 80 s (3 steps) on 16 vCPUs, summing to 4.9 min."]}}